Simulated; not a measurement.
{"material": "amorphous SiO₂/largely crystalline HfO₂ with an oxide layer of 50% Ge and 50% V, at 3.6×10¹⁴ cations/cm²", "family": "thinner and thicker dipole layers between amorphous silica and largely crystalline hafnia", "design": {"dopant": "V", "codopant": "Ge", "share": 50, "cations": 4}, "added_cations_1e14_per_cm2": {"Ge": 1.81, "V": 1.81}, "method": "Learned potentials made this structure. NEP89 quenched the two films, and PET-MAD relaxed them, and then, with every mass set to 25 u, melted the middle of the stack at 5000 K, held it at 3200 K for 4.5 ps, cooled it to 1400 K in 9 ps and then to 100 K, and relaxed it. r²SCAN at 500 eV (PAW, Γ point, dipole correction) then relaxed it for up to 12 steps, towards 0.12 eV/Å. Atoms tagged 0 stayed where the potentials put them, and those tagged 2 moved as one body. The undoped stacks' and crystalline oxides' values were calculated beforehand in the DFT code, with the same PAW files. A threshold shift is the vacuum step of a blank, which is the same stack with a layer of HfO₂, less this stack's. The blank's layer has as many cations as this one. What HSE06 adds to the blank is taken from a blank with eight. No cell was tested for whether bonds still join the silica to the hafnia.", "check_against_measurements": "At this dose the method failed its check. With La, Al and Y, mean shifts from the blank were 0.165 V off, where predicting no shift gives 0.166, though the three came out in the measured order. From the stack with no layer, which wasn't the check's zero, they were 0.05 V off. The measured values were interpolated or scaled from other doses, and the other elements and quantities are unchecked at this one. No measured shift was compared for Ge. No measured shift was compared for V.", "limits": "There is no silicon channel, gate metal or fixed charge, and the layer was put at the interface by hand. The potentials have no explicit long-range electrostatics. PET-MAD's energies favour large dipoles more than r²SCAN's do, so it probably exaggerates differences between layers. The slab's free faces can set its gap. The melt's height is fixed by an assumed volume for each oxide, which the added thickness mostly repeats.", "note": "This is one small glass. Its step scatters from glass to glass by 0.6 to 1.2 V, depending on the layer, so only the mean of many is a prediction. A state's shares are as the DFT code divides it among the atoms, and another division would give other shares.", "zero_of_the_shifts": "The blank only adds HfO₂ to HfO₂, which should shift nothing, yet its vacuum step lies 0.21 ± 0.05 V from that of the stack with no layer, for an unknown cause. So the zero of these shifts is unsure by about that much, and those from the blank were mostly more negative than the measured ones. This layer's mean shift is negative from the blank and positive from the stack with no layer, so the calculation doesn't show which way it moves a threshold.", "threshold_shift_of_all_cells_V": {"mean": -0.14, "standard_error": 0.072, "cells": 121, "mean_from_the_stack_with_no_layer": 0.063}, "r2SCAN": {"vacuum_step_hafnia_less_silica_eV": -1.321, "slab_gap_eV": 2.391, "highest_filled_state_shares": {"O": 0.93, "Si": 0.0, "Hf": 0.06, "V": 0.0, "Ge": 0.0}, "lowest_empty_state_shares": {"O": 0.29, "Si": 0.01, "Hf": 0.01, "V": 0.69, "Ge": 0.0}, "threshold_shift_V": -0.291, "largest_force_left_eV_per_angstrom": 0.09, "dopants": {"Ge": {"effective_coordination_number": 4.42, "oxygen_bond_angstrom": 1.799, "share_of_its_oxygens_on_Si": 0.0, "share_of_its_oxygens_on_Hf": 0.89}, "V": {"effective_coordination_number": 3.84, "oxygen_bond_angstrom": 1.71, "share_of_its_oxygens_on_Si": 0.14, "share_of_its_oxygens_on_Hf": 0.57}}, "Si_O_Si_bridges": 47, "oxygens_on_one_Si": 2, "O_O_bonds": 0}, "structure_from_the_learned_potentials": {"cell_angstrom": [10.5, 10.5, 28.0], "elements": "O O O O O O Si O O O O Si O Si O O O O O O Si Si O O O Si O O Si Si O O Si O O O Si Si O O O Si O Si O Si O O O O O Si Si Si O O Si Si O Si O Si O Si O O O Si O O O Si O Hf Hf O O Hf O Hf Hf O O Hf O O Hf O O O O O Hf Hf Hf O O O O O O Hf O Hf O O O Hf O Hf O Hf Hf Hf O O Hf O O O O O O Hf O O O O O O O O Hf O O O Hf Hf O O Hf Hf O O O V O O O V O O Ge O O O Ge", "tags": "0111001010010010101010111001010000101100101101000110011100100100110111011222112211222222211111112221222212221112211111212111122211211221212221111111111111111", "positions_angstrom": [[5.513, 0.102, 5.5], [9.52, 0.962, 9.92], [10.235, 6.411, 12.046], [6.117, 7.038, 10.261], [1.048, 9.253, 6.264], [4.401, 6.578, 8.388], [4.31, 3.622, 9.605], [0.268, 1.223, 5.459], [5.584, 9.828, 15.087], [9.171, 1.807, 7.445], [7.974, 6.078, 5.331], [3.414, 2.581, 11.944], [6.774, 4.021, 6.309], [9.333, 6.546, 8.073], [8.207, 0.266, 12.048], [2.059, 8.61, 8.577], [8.635, 8.542, 10.897], [5.366, 3.629, 8.391], [9.238, 6.427, 9.67], [2.837, 3.448, 8.951], [5.044, 7.724, 9.295], [8.251, 4.642, 6.109], [4.253, 4.958, 10.556], [7.707, 6.41, 12.08], [4.022, 3.791, 12.87], [6.03, 10.327, 8.514], [4.247, 4.987, 6.346], [6.602, 10.369, 10.045], [10.263, 1.562, 8.598], [2.393, 8.781, 10.149], [8.074, 7.434, 7.518], [4.642, 2.486, 6.092], [9.298, 1.867, 5.825], [9.106, 3.44, 5.387], [0.303, 1.096, 12.211], [2.879, 0.58, 5.999], [7.43, 9.601, 11.255], [1.219, 6.225, 11.407], [4.71, 0.629, 7.973], [7.489, 8.835, 5.404], [3.052, 1.231, 12.705], [4.408, 0.924, 6.384], [1.51, 7.689, 10.878], [1.718, 0.307, 12.455], [7.22, 0.104, 7.461], [3.949, 5.252, 12.141], [5.75, 8.758, 8.277], [9.016, 5.047, 7.499], [2.831, 7.26, 6.443], [9.712, 2.386, 14.625], [2.033, 10.105, 11.004], [1.318, 0.357, 6.379], [1.547, 7.996, 7.17], [1.536, 3.677, 9.88], [2.441, 5.816, 12.394], [1.183, 5.222, 10.138], [7.268, 7.373, 6.084], [4.265, 6.544, 6.766], [8.988, 6.944, 15.504], [5.257, 3.793, 6.778], [1.049, 0.831, 7.916], [6.258, 7.129, 11.878], [5.643, 7.14, 6.124], [7.098, 10.354, 5.849], [4.468, 2.401, 10.691], [3.984, 8.496, 10.256], [0.276, 7.023, 7.452], [9.364, 1.272, 11.521], [6.392, 8.735, 12.186], [0.288, 2.986, 9.176], [8.124, 0.929, 5.187], [8.961, 6.958, 11.175], [0.069, 2.016, 17.197], [0.49, 1.85, 22.382], [0.49, 7.105, 22.381], [5.743, 3.004, 22.804], [1.977, 3.078, 11.325], [5.865, 3.558, 17.428], [9.244, 8.255, 22.805], [9.241, 9.69, 21.277], [0.504, 0.678, 18.692], [3.685, 7.159, 16.855], [2.235, 8.253, 22.807], [7.49, 7.107, 22.386], [7.49, 0.601, 20.796], [3.99, 0.601, 20.794], [2.24, 4.44, 21.284], [5.741, 8.255, 22.813], [9.241, 5.813, 22.754], [5.498, 7.213, 18.591], [7.828, 2.762, 17.441], [0.647, 7.476, 17.083], [5.472, 8.219, 16.642], [2.326, 8.545, 17.567], [7.554, 0.935, 18.742], [9.248, 7.189, 18.738], [7.494, 3.327, 20.989], [3.99, 5.852, 20.799], [0.493, 5.844, 20.801], [9.258, 10.015, 18.809], [0.492, 3.318, 20.992], [3.99, 7.103, 22.385], [5.737, 0.563, 22.751], [2.239, 9.688, 21.275], [2.462, 1.837, 18.433], [0.49, 8.568, 20.982], [2.243, 5.811, 22.755], [5.742, 4.444, 21.28], [7.382, 8.071, 17.326], [4.144, 0.583, 18.716], [4.05, 9.709, 17.25], [5.74, 9.692, 21.281], [9.244, 4.442, 21.283], [7.376, 6.403, 18.707], [5.877, 10.072, 19.218], [9.136, 4.7, 19.129], [2.061, 3.276, 17.132], [9.345, 2.01, 19.291], [2.238, 3.0, 22.812], [1.98, 2.219, 15.529], [3.991, 3.326, 20.995], [0.274, 4.453, 17.293], [2.174, 4.653, 19.094], [3.87, 5.897, 18.604], [2.256, 7.167, 19.029], [9.239, 0.56, 22.749], [3.991, 8.575, 20.996], [0.49, 0.594, 20.797], [7.149, 5.251, 16.986], [5.753, 4.726, 19.118], [7.489, 5.854, 20.801], [9.443, 9.997, 15.585], [9.327, 8.465, 16.818], [9.241, 3.003, 22.809], [5.738, 5.813, 22.753], [1.089, 10.127, 16.977], [7.491, 1.857, 22.378], [0.454, 6.068, 18.651], [7.49, 8.575, 20.994], [2.239, 0.558, 22.748], [3.989, 1.853, 22.38], [0.526, 0.735, 15.333], [2.251, 9.894, 19.198], [5.265, 1.983, 16.079], [7.821, 4.506, 14.408], [8.38, 2.928, 13.84], [3.941, 4.294, 17.165], [5.655, 2.019, 18.698], [1.442, 10.135, 13.888], [6.31, 0.77, 15.492], [8.793, 2.725, 12.109], [7.181, 0.273, 16.849], [9.448, 3.296, 18.004], [7.205, 1.728, 14.214], [6.096, 6.944, 15.163], [5.051, 6.342, 12.614], [7.551, 6.017, 15.378]]}, "structure_after_r2SCAN": {"cell_angstrom": [10.5, 10.5, 28.0], "elements": "O O O O O O Si O O O O Si O Si O O O O O O Si Si O O O Si O O Si Si O O Si O O O Si Si O O O Si O Si O Si O O O O O Si Si Si O O Si Si O Si O Si O Si O O O Si O O O Si O Hf Hf O O Hf O Hf Hf O O Hf O O Hf O O O O O Hf Hf Hf O O O O O O Hf O Hf O O O Hf O Hf O Hf Hf Hf O O Hf O O O O O O Hf O O O O O O O O Hf O O O Hf Hf O O Hf Hf O O O V O O O V O O Ge O O O Ge", "tags": "0111001010010010101010111001010000101100101101000110011100100100110111011222112211222222211111112221222212221112211111212111122211211221212221111111111111111", "positions_angstrom": [[5.513, 0.102, 5.5], [9.558, 0.879, 9.891], [10.277, 6.409, 12.04], [6.174, 6.996, 10.234], [1.048, 9.253, 6.264], [4.401, 6.578, 8.388], [4.313, 3.621, 9.603], [0.268, 1.223, 5.459], [5.804, 9.5, 15.001], [9.171, 1.807, 7.445], [7.974, 6.078, 5.331], [3.445, 2.576, 11.944], [6.774, 4.021, 6.309], [9.333, 6.546, 8.073], [8.294, 0.169, 12.04], [2.059, 8.61, 8.577], [8.668, 8.496, 10.843], [5.366, 3.629, 8.391], [9.269, 6.382, 9.663], [2.837, 3.448, 8.951], [5.09, 7.694, 9.293], [8.251, 4.642, 6.109], [4.267, 4.955, 10.556], [7.753, 6.37, 12.064], [4.044, 3.785, 12.875], [6.03, 10.327, 8.514], [4.247, 4.987, 6.346], [6.634, 10.357, 10.038], [10.263, 1.562, 8.598], [2.453, 8.755, 10.127], [8.074, 7.434, 7.518], [4.642, 2.486, 6.092], [9.298, 1.867, 5.825], [9.106, 3.44, 5.387], [0.402, 0.967, 12.158], [2.879, 0.58, 5.999], [7.473, 9.557, 11.22], [1.264, 6.238, 11.412], [4.71, 0.629, 7.973], [7.489, 8.835, 5.404], [3.122, 1.206, 12.679], [4.408, 0.924, 6.384], [1.542, 7.714, 10.896], [1.845, 0.23, 12.373], [7.22, 0.104, 7.461], [3.982, 5.246, 12.143], [5.75, 8.758, 8.277], [9.016, 5.047, 7.499], [2.831, 7.26, 6.443], [9.869, 2.06, 14.595], [2.171, 10.138, 10.888], [1.318, 0.357, 6.379], [1.547, 7.996, 7.17], [1.545, 3.67, 9.897], [2.483, 5.826, 12.397], [1.226, 5.226, 10.148], [7.268, 7.373, 6.084], [4.265, 6.544, 6.766], [9.292, 6.628, 15.437], [5.257, 3.793, 6.778], [1.049, 0.831, 7.916], [6.309, 7.092, 11.856], [5.643, 7.14, 6.124], [7.098, 10.354, 5.849], [4.49, 2.406, 10.683], [4.027, 8.427, 10.266], [0.276, 7.023, 7.452], [9.459, 1.151, 11.494], [6.438, 8.696, 12.153], [0.28, 2.972, 9.22], [8.124, 0.929, 5.187], [9.002, 6.924, 11.162], [0.366, 1.642, 17.113], [0.818, 1.464, 22.283], [0.819, 6.719, 22.281], [6.071, 2.617, 22.704], [2.001, 3.068, 11.337], [6.184, 3.189, 17.373], [9.572, 7.869, 22.706], [9.57, 9.304, 21.177], [0.842, 0.314, 18.599], [4.015, 6.815, 16.79], [2.564, 7.867, 22.707], [7.818, 6.72, 22.286], [7.818, 0.215, 20.696], [4.318, 0.215, 20.694], [2.569, 4.053, 21.184], [6.069, 7.868, 22.713], [9.569, 5.426, 22.654], [5.816, 6.85, 18.532], [8.146, 2.394, 17.342], [0.966, 7.113, 17.003], [5.788, 7.905, 16.631], [2.637, 8.187, 17.482], [7.881, 0.566, 18.652], [9.581, 6.814, 18.674], [7.822, 2.941, 20.889], [4.319, 5.466, 20.699], [0.822, 5.458, 20.701], [9.591, 9.639, 18.682], [0.82, 2.932, 20.892], [4.318, 6.717, 22.285], [6.066, 0.177, 22.651], [2.568, 9.302, 21.176], [2.778, 1.475, 18.321], [0.819, 8.182, 20.883], [2.572, 5.425, 22.655], [6.07, 4.058, 21.18], [7.708, 7.712, 17.284], [4.483, 0.256, 18.612], [4.349, 9.363, 17.181], [6.068, 9.305, 21.182], [9.572, 4.055, 21.183], [7.702, 6.038, 18.634], [6.2, 9.698, 19.104], [9.452, 4.318, 19.031], [2.398, 2.927, 17.021], [9.673, 1.638, 19.212], [2.567, 2.614, 22.712], [2.242, 1.886, 15.43], [4.319, 2.94, 20.895], [0.603, 4.08, 17.208], [2.5, 4.286, 18.996], [4.192, 5.541, 18.511], [2.574, 6.801, 18.944], [9.568, 0.174, 22.65], [4.32, 8.188, 20.896], [0.818, 0.208, 20.698], [7.453, 4.907, 16.902], [6.083, 4.36, 19.029], [7.818, 5.467, 20.702], [9.711, 9.66, 15.547], [9.649, 8.121, 16.778], [9.569, 2.616, 22.709], [6.067, 5.426, 22.654], [1.411, 9.781, 16.868], [7.819, 1.471, 22.279], [0.781, 5.7, 18.558], [7.818, 8.189, 20.895], [2.567, 0.172, 22.648], [4.318, 1.467, 22.28], [0.748, 0.422, 15.272], [2.568, 9.531, 19.102], [5.426, 1.536, 16.182], [8.049, 4.263, 14.325], [8.543, 2.665, 13.836], [4.271, 3.943, 17.085], [6.014, 1.676, 18.685], [1.61, 9.924, 13.732], [6.506, 0.426, 15.45], [8.916, 2.596, 12.101], [7.432, -0.095, 16.763], [9.768, 2.923, 17.91], [7.297, 1.527, 14.203], [6.386, 6.672, 15.116], [5.097, 6.327, 12.597], [7.832, 5.744, 15.329]]}, "run_times": ["melt and quench of 2 cells with the learned potential PET-MAD, 64 runs (157 atoms): 1,964 to 4,456 s each on 4 vCPUs (AMD EPYC, Intel Xeon).", "r²SCAN relaxation, 128 runs (157 atoms): 90 to 927 s each on 16 vCPUs (AMD EPYC, Intel Xeon).", "HSE06 single point, 4 runs (157 atoms): 409 to 701 s each on 16 vCPUs (AMD EPYC)."]}